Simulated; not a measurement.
{"formula": "BaCuTiSe3", "space_group": "Cmcm", "property": "relaxed structure and formation energy", "method": {"name": "r²SCAN", "program": "dft", "known_error": "On compounds other than oxides and halides in our tests, it missed measured formation enthalpies by 0.06 eV per atom and volumes by 1.6% on average. Its competing phases and elements may have used any of our builds. Put on one zero, their energies agreed within 0.13 meV per atom in nine of ten, but about one magnetic run in fifty ended in another state."}, "notes": ["A learned potential took the relaxation's first steps, and DFT finished it. No distortion of lower symmetry was looked for, except any that an order of spins or orbitals brings, so the crystal may be unstable against one.", "The hull is built from a list of measured and predicted phases of these elements, in the same method. Most of those were relaxed by a learned potential and then loosely by DFT, which in a few left the potential's cell as it was.", "In our tests the cohesive energies of 22 transition metals missed by 0.4 eV per atom on average, and a compound carries its elements' errors in proportion.", "A label such as Se1 counts that element's sites, in the structure's order.", "The formation energy is relative to bcc Ba, fcc Cu, ω-Ti (lower in r²SCAN than its usual form) and trigonal Se.", "Our list of phases has no other structure of this formula, so none was compared.", "r²SCAN can choose the wrong magnetic order, or give one to a crystal that really has none."], "caution": "Some of these results are doubtful; see the notes after them.", "values": {"formation_energy_eV_per_atom": -1.426, "energy_above_hull_meV_per_atom": 49, "cohesive_energy_eV_per_atom": 4.46, "band_gap_eV": 0.31, "gap_is_direct": false, "least_direct_gap_eV": 0.45, "density_g_per_cm3": 5.77, "volume_Å3_per_atom": 23.28, "magnetic_order": "ferromagnetic", "kind_of_order_is_decided_in_this_method": false, "net_moment_μB_per_formula_unit": 1.0, "dimensions_of_bonding": 3, "is_polar": false, "nearest_neighbours_Å": {"Cu–Se": 2.4, "Ti–Se": 2.66, "Ba–Se": 3.28}, "neighbours": {"Ba": "8 Se (2 at 3.28, 4 at 3.31 and 2 at 3.46 Å)", "Cu": "4 Se (2 at 2.40 and 2 at 2.43 Å) [CuSe₄ tetrahedron, angles 108 to 114°]", "Ti": "6 Se (2 at 2.66 and 4 at 2.71 Å) [TiSe₆ octahedron, angles 84 to 96°]", "Se1": "2 Cu at 2.43 Å, 2 Ti at 2.66 Å and 2 Ba at 3.28 Å", "Se2": "1 Cu at 2.40 Å, 2 Ti at 2.71 Å and 3 Ba (2 at 3.31 and 1 at 3.46 Å)"}, "shortest_distances_of_other_pairs_Å": {"Cu–Ti": 3.24, "Ba–Cu": 3.61}, "lowest_mixture_of_other_formulas": [{"formula": "Ba2TiSe4", "space_group": "P2_1/m", "share_of_atoms": 0.583, "formation_energy_eV_per_atom": -1.972, "structure_is_from": "Alexandria"}, {"formula": "TiSe2", "space_group": "P-3m1", "share_of_atoms": 0.25, "formation_energy_eV_per_atom": -1.297, "structure_is_from": "the Materials Project"}, {"formula": "Cu", "share_of_atoms": 0.167}], "energy_above_that_mixture_meV_per_atom": 49}, "structure": {"cell": {"a": 4.044, "b": 13.831, "c": 9.988}, "sites": [["Ba", "4c", 0, 0.2474, 0.25], ["Cu", "4c", 0, 0.5309, 0.25], ["Ti", "4a", 0, 0, 0], ["Se", "4c", 0, 0.9338, 0.25], ["Se", "8f", 0, 0.3743, 0.5486]], "relaxed_in": "r²SCAN", "before_relaxation": {"source": "a calculated one from the Alexandria database", "space_group": "Cmcm", "cell": {"a": 4.04, "b": 13.971, "c": 10.036}, "sites": [["Ba", "4c", 0, 0.2455, 0.25], ["Cu", "4c", 0, 0.53, 0.25], ["Ti", "4a", 0, 0, 0], ["Se", "4c", 0, 0.932, 0.25], ["Se", "8f", 0, 0.3752, 0.5478]]}}, "notes_on_the_results": {"notes": ["Another state ties with parallel spins, which are shown by convention.", "Through its 8 Se, Ba shares faces with 2 Ba, edges with 4 Ba, 3 Cu and 6 Ti, and corners with 4 Cu and 4 Ti. Through its 4 Se, Cu shares edges with 3 Ba and 4 Ti, and corners with 4 Ba and 2 Cu (Cu–Se–Cu 113°). Through its 6 Se, Ti shares edges with 6 Ba, 4 Cu and 2 Ti, and corners with 4 Ba and 2 Ti (Ti–Se–Ti 140°).", "The magnetic order is undecided, since the lowest states are too close to rank with confidence.", "The band gap is indirect, from a point near k = (0.2, 0.94, 0.04) to a point near k = (0.53, 0, 0). Both edges of the gap belong to the majority spin. The least direct gap within one spin lies at a point near k = (0.43, 1, 0). Here k is in the reciprocal axes of the conventional cell.", "Without a U, the gap in r²SCAN of a compound with moments on an open d shell can be several times too narrow."]}, "run_times": {"relaxation_and_ground_state": ["The learned potential PET-MAD, first guess at the structure, which DFT may not use (12 atoms): 12 s on 4 vCPUs (Intel Xeon).", "r²SCAN single point, 7 runs (12 atoms): from 24 s (80 k-points, light settings) to 88 s (144 k-points, spin-polarised) on 4 vCPUs (Intel Xeon), summing to 4.9 min.", "r²SCAN single point, 10 runs (spin-polarised): from 11 s (24 atoms, 40 k-points, light settings) to 2.0 min (48 atoms, 36 k-points, light settings) on 16 vCPUs, summing to 5.9 min.", "r²SCAN relaxation (12 atoms, 80 k-points, spin-polarised, 5 steps): 24 s on 16 vCPUs (Intel Xeon).", "r²SCAN single point with band energies, 2 runs (12 atoms, 144 k-points, spin-polarised): 9 s (bands at 15 k-points) and 34 s (bands at 101 k-points) on 16 vCPUs.", "Together these used 2.2 vCPU-hours."]}}